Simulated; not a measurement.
{"material": "amorphous Ti₆₈Nb₃₂ oxide", "nominal_atomic_percent": {"Nb": 10.13, "O": 68.35, "Ti": 21.52}, "how_its_cells_were_made": "The learned potential PET-MAD-S 1.6 cooled 6 melts of about 99 atoms (starting temperature 3200 to 3500 K) at 70 to 77 K/ps, with its pressure corrected to DFT's, to 45% of their starting temperature, and then to 300 K in a few ps. VASP, in r²SCAN+rVV10 without spin, then relaxed each glass's atoms and volume at 0 K. Springs kept the hot anions from pairing. So fast a quench leaves more disorder than a real glass has, and the composition may really crystallise or unmix.", "cell": "Number 1 of 6. One cell's values scatter about the glass's.", "atoms_in_the_cell": {"Nb": 10, "O": 67, "Ti": 21}, "structure": {"method": "A learned potential's quench, last relaxed in r²SCAN+rVV10 by our DFT code.", "cubic_cell_side_angstrom": 10.75, "positions_angstrom": {"Nb": [[2.15, 6.58, 9.5], [5.4, 1.95, 2.33], [1.14, 3.79, 10.62], [6.36, 7.99, 6.46], [4.46, 9.8, 3.97], [7.0, 0.83, 10.16], [4.18, 5.92, 5.69], [3.28, 3.46, 8.11], [7.26, 9.22, 2.14], [10.35, 9.71, 6.11]], "O": [[4.84, 4.18, 9.09], [7.69, 7.68, 3.56], [2.13, 3.93, 3.94], [4.01, 7.02, 9.7], [5.95, 3.07, 4.29], [10.75, 3.35, 5.2], [6.1, 0.91, 5.98], [8.77, 4.85, 0.58], [9.09, 7.28, 9.63], [9.7, 6.73, 2.07], [4.67, 5.9, 1.54], [3.4, 10.11, 8.24], [6.7, 10.05, 0.6], [1.15, 4.32, 1.72], [7.02, 2.9, 1.99], [4.14, 1.95, 7.27], [8.24, 1.79, 4.32], [0.64, 5.17, 9.53], [3.76, 0.67, 3.13], [6.02, 9.29, 7.69], [1.57, 3.21, 7.03], [5.42, 8.6, 2.71], [10.39, 2.75, 10.68], [8.48, 10.1, 6.06], [2.69, 5.31, 7.83], [8.88, 8.68, 0.86], [6.63, 5.74, 10.06], [8.55, 10.18, 3.29], [2.15, 6.55, 2.74], [0.0, 5.85, 6.95], [0.27, 5.75, 4.22], [7.6, 2.62, 10.15], [10.19, 8.04, 4.83], [5.87, 6.07, 7.24], [4.27, 5.47, 3.81], [2.31, 1.51, 5.12], [4.22, 4.1, 6.21], [10.53, 0.46, 4.8], [6.84, 7.34, 1.31], [8.54, 5.08, 4.64], [8.93, 1.16, 1.42], [6.94, 5.21, 2.8], [6.18, 0.24, 3.14], [2.93, 4.98, 0.12], [10.01, 8.73, 7.82], [6.77, 3.38, 7.14], [0.76, 1.85, 2.81], [3.13, 8.58, 3.91], [6.2, 9.31, 5.01], [8.48, 10.67, 9.42], [0.21, 9.52, 10.6], [4.17, 7.71, 6.64], [0.77, 8.81, 2.75], [9.4, 3.31, 2.75], [3.94, 10.16, 5.82], [1.45, 8.94, 5.75], [8.44, 5.22, 8.17], [0.47, 0.34, 7.16], [2.32, 6.29, 5.45], [5.88, 0.88, 8.78], [3.79, 3.05, 2.28], [1.28, 7.25, 0.24], [1.8, 7.89, 8.26], [8.11, 7.38, 6.63], [5.73, 6.84, 4.9], [2.38, 2.73, 9.59], [5.39, 1.43, 0.63]], "Ti": [[5.84, 6.57, 2.96], [0.78, 1.72, 5.97], [8.25, 6.57, 0.46], [8.73, 3.05, 0.78], [9.36, 6.7, 7.8], [2.44, 2.09, 3.39], [0.27, 4.09, 3.44], [7.42, 0.16, 4.84], [6.67, 4.85, 8.31], [4.84, 0.08, 7.44], [2.82, 8.89, 7.02], [5.58, 2.7, 6.07], [1.39, 7.68, 4.1], [4.8, 5.62, 10.48], [0.04, 8.2, 1.26], [3.02, 5.1, 2.3], [7.67, 3.76, 3.72], [9.59, 1.21, 3.08], [9.54, 9.22, 9.65], [9.15, 6.72, 3.92], [1.12, 4.85, 6.05]]}}, "density": {"method": "The volume that VASP's r²SCAN+rVV10 gave after the learned potential's quench.", "known_error": "It was 4% from the measured density (root mean square) in 45 oxide glasses and dense films.", "g_per_cm3": 4.02}, "thermal_conductivity": {"method": "Calculated by the harmonic theory of Allen and Feldman, in r²SCAN+rVV10 without spin, by our plane-wave PAW DFT code. That relaxed the cell's atoms again at its volume, to 0.003 eV/Å, and found its force constants by perturbation theory, at 500 eV and Γ. They were interpolated to 4×4×4 wavevectors, with the long-ranged forces of the Born charges. A mode's diffusivity sums its couplings to the others by the heat flux, and we gave that sum's delta function a Gaussian's standard deviation of 1.2 meV, which is four spacings of the lower half of the modes. The modes have Bose–Einstein statistics, and the structure is frozen at every temperature. Anharmonicity, the long free paths of sound waves, any electrons' heat and a film's interfaces are left out.", "known_error": "It usually reads low, and it failed its check on films. For about 55 bulk oxide glasses at room temperature, it gave a median 0.8 of the measured value, and 0.65 to 1.1 for eight in ten. About a quarter of those were measured as diffusivities, which we multiplied by our own heat capacities. For 19 oxide and nitride films the median was 0.8 too, but that range was 0.5 to 1.6, and it predicted the changes between one laboratory's films no better than assuming none. In–Zn and In–Ga–Zn oxides read 0.45 to 0.75, and no oxide of Hf or Zr could be checked. Other temperatures are nearly unchecked, and the cold values can be much lower still, as Si₃N₄'s was at 100 K.", "at_300_k_w_per_m_k": 0.971, "along_x_y_and_z_at_300_k_w_per_m_k": [1.04, 1.01, 0.872], "by_temperature_w_per_m_k": {"100 K": 0.441, "150 K": 0.642, "200 K": 0.788, "250 K": 0.894, "300 K": 0.971, "400 K": 1.07, "500 K": 1.12, "600 K": 1.16}}, "dielectric_response": {"method": "Perturbation theory in r²SCAN+rVV10 by our DFT code, on a shifted 2×2×2 mesh, with the ions' part from the harmonic modes at Γ. One soft mode can dominate that part in a cell.", "known_error": "These weren't themselves checked against measurements. In 356 oxide cells both constants were a median 2% above those of a method in VASP, whose static constant erred by about 25% against measured oxides. That one was 1.6 to 1.8 times too high for five of nine films with much La or Zr, and only 0.4 to 0.6 of the four highest measured constants, those of Nb₂O₅, SrTa₂O₆, LaLuO₃ and a bismuth borate.", "electronic_dielectric_constant": 5.07, "static_dielectric_constant": 28.1, "mean_born_charges_e": {"Nb": 6.32, "O": -2.56, "Ti": 5.17}}, "run_times": ["r²SCAN+rVV10 relaxation, perturbation theory with a field and Allen–Feldman sums in our DFT code (98 atoms): 484 s on 16 vCPUs (AMD EPYC)."]}